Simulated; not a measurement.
{"formula": "Dy2S3", "space_group": "Pnma", "property": "an insulator's quasiparticle gap, as photoemission measures it", "method": {"name": "G₀W₀, starting from the crystal as relaxed in r²SCAN", "program": "dft", "settings": {"start": "HSE06"}, "as_run": ["G₀W₀ from HSE06, by the DFT code, on the structure that r²SCAN relaxed in the DFT code, with the screening's full dependence on frequency and without spin–orbit coupling or phonons."], "by_quantity": ["band gap, least direct gap: G₀W₀ from HSE06"], "in_general": "One step of many-body perturbation theory corrects a starting functional's band edges for screened exchange and correlation. Excitons, phonons and spin–orbit coupling, which usually lower absorption edges, are left out. Started from r²SCAN it averaged 0.1 eV above 24 simple solids' measured gaps, and started from HSE06 0.3, scattering by 0.2. From r²SCAN, shallow filled d levels left gaps too narrow, by 1.4 eV in CuCl and 0.5 in ZnO, probably partly because our basis is incomplete. The DFT code calculates the quasiparticle levels. Our own scripts extrapolate them in plane waves and k-points, interpolate the corrections onto the crystal's denser bands, and for heavy atoms may estimate spin–orbit coupling from its effect in r²SCAN.", "caveats": ["Our PAW files hold the 4f electrons of Dy in the core, as those of a trivalent ion, so its 4f moments and levels are left out unless a method treats that shell by name."]}, "notes": ["G₀W₀ from HSE06, by the DFT code, on the structure that r²SCAN relaxed in the DFT code, with the screening's full dependence on frequency and without spin–orbit coupling or phonons.", "The 4f electrons of Dy are held in the core, so this is the gap between the other bands, and any 4f level inside it is missed. There is no harder PAW file with that core, so every run has the usual one for Dy."], "caution": "Some of these results are doubtful; see the notes after them.", "structure": {"cell": {"a": 7.303, "b": 3.876, "c": 15.158}, "sites": [["Dy", "4c", 0.1392, 0.25, 0.2049], ["Dy", "4c", 0.2661, 0.25, 0.9575], ["S", "4c", 0.0105, 0.25, 0.3927], ["S", "4c", 0.1521, 0.25, 0.7816], ["S", "4c", 0.377, 0.25, 0.5679]], "relaxed_in": "r²SCAN", "starting_structure": "a measured one from the Crystallography Open Database"}, "values": {"band_gap_by_G₀W₀_from_HSE06_in_eV": 2.07, "least_direct_gap_by_G₀W₀_from_HSE06_in_eV": 2.11, "excess_of_the_least_direct_gap_over_the_band_gap_by_G₀W₀_from_HSE06_in_eV": 0.04}, "notes_on_the_results": {"notes": ["Band gap by G₀W₀: 2.07 eV, indirect, from a point near k = (0.4, 0, 0) to Γ. The least direct gap is 2.11 eV, at Γ. Other k-points, in another valley or along a flat band, lie so near an edge in energy that whether the gap is direct is too close to tell. Taken at face value, the valence band is 0.04 eV lower at Γ than at a point near k = (0.4, 0, 0). Here k is in the reciprocal axes of the conventional cell.", "In HSE06, G₀W₀'s two edge states lie 1.50 eV apart. With bare exact exchange in place of HSE06's exchange and correlation they would lie 7.3 eV apart, so screening takes back 5.2 eV. The quasiparticles' weights Z are 0.79 at the top and 0.82 at the bottom.", "Convergence: 30 k-points, with the screening and the empty bands cut off at 100 eV, give an unconverged 1.86 eV. Extrapolating the mesh, from 18 and 30 points, changes that by 0.00 eV. Extrapolating the basis, by runs with harder PAW files and cutoffs of up to 260 eV on a coarser mesh, from r²SCAN, and by a remainder that is fitted to higher cutoffs in small cells, changes it by +0.21 eV. An edge lies between the mesh's points, where the correction is interpolated. The numerical error is about ±0.06 eV, mostly from the basis."], "on_the_method": {"caveats": ["An edge lies between the mesh's points, where the correction is interpolated. The numerical error is about ±0.06 eV, mostly from the basis."], "uncertainty_of_the_calculation": {"band gap": "0.06 eV"}}}, "run_times": {"this_calculation": ["G₀W₀@HSE06 quasiparticle energies with their ground state (20 atoms, 18 k-points, 1,054 bands, 100 eV screening cutoff): 1.8 min on 16 vCPUs (AMD EPYC).", "G₀W₀@HSE06 quasiparticle energies with their ground state (20 atoms, 30 k-points, 1,054 bands, 100 eV screening cutoff): 92 s on 60 vCPUs (AMD EPYC).", "G₀W₀@r²SCAN quasiparticle energies with their ground state, 3 runs (20 atoms, 2 k-points): from 30 s (1,054 bands, 100 eV screening cutoff) to 3.0 min (2,145 bands, 165 eV screening cutoff) on 4 vCPUs (Intel Xeon), summing to 4.6 min.", "G₀W₀@r²SCAN quasiparticle energies with their ground state (20 atoms, 2 k-points, 4,165 bands, 260 eV screening cutoff): 40 s on 60 vCPUs (AMD EPYC).", "r²SCAN single point with band energies (20 atoms, 24 k-points, bands at 15 k-points): 31 s on 4 vCPUs (Intel Xeon).", "Together these used 3.0 vCPU-hours."]}}